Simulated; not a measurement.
{"material": "amorphous SiO₂/largely crystalline HfO₂ with an oxide layer of 50% Al and 50% Hg", "family": "dipole layers between amorphous silica and largely crystalline hafnia", "design": {"dopant": "Hg", "codopant": "Al", "share": 50}, "added_cations_1e14_per_cm2": {"Al": 3.63, "Hg": 3.63}, "method": "Learned potentials made this structure. NEP89 quenched the two films, and PET-MAD relaxed them, and then, with every mass set to 25 u, melted the middle of the stack at 5000 K, held it at 3200 K for 4.5 ps, cooled it to 1400 K in 9 ps and then to 100 K, and relaxed it. r²SCAN at 500 eV (PAW, Γ point, dipole correction) then relaxed it for up to 12 steps, towards 0.12 eV/Å. Atoms tagged 0 stayed where the potentials put them, and those tagged 2 moved as one body. The undoped stacks' and crystalline oxides' values were calculated beforehand in the DFT code, with the same PAW files. A threshold shift is the vacuum step of a blank, which is the same stack with a layer of HfO₂, less this stack's.", "check_against_measurements": "This method missed its check: for six elements, differences between mean shifts were 0.32 V off, where 0.25 was allowed and predicting no change gives 0.44. That supports a large change's direction, and not its size. The other quantities are unchecked. Measured with Al alone, in other stacks: +40 mV for each 10¹⁴/cm² (Suarez-Segovia et al., IEEE Electron Device Letters), and +0.12 V for 0.56 nm of its oxide (Zheng et al., IEEE Transactions on Electron Devices, 2022). No measured shift was compared for Hg.", "limits": "There is no silicon channel, gate metal or fixed charge, and the layer was put at the interface by hand. The potentials have no explicit long-range electrostatics. PET-MAD's energies favour large dipoles more than r²SCAN's do, so it probably exaggerates differences between layers. The slab's free faces can set its gap. The melt's height is fixed by an assumed volume for each oxide, which the added thickness mostly repeats.", "note": "This is one small glass. Its step scatters from glass to glass by 0.6 to 1.2 V, depending on the layer, so only the mean of many is a prediction. A state's shares are as the DFT code divides it among the atoms, and another division would give other shares.", "zero_of_the_shifts": "The blank only adds HfO₂ to HfO₂, which should shift nothing, yet its vacuum step lies 0.26 ± 0.05 V from that of the stack with no layer, for an unknown cause. So the zero of these shifts is unsure by about that much, and those from the blank were mostly more negative than the measured ones.", "threshold_shift_of_all_cells_V": {"mean": -0.323, "standard_error": 0.075, "cells": 103, "mean_from_the_stack_with_no_layer": -0.052}, "r2SCAN": {"vacuum_step_hafnia_less_silica_eV": -1.922, "slab_gap_eV": 3.009, "highest_filled_state_shares": {"O": 0.95, "Si": 0.0, "Hf": 0.02, "Hg": 0.0, "Al": 0.02}, "lowest_empty_state_shares": {"O": 0.52, "Si": 0.04, "Hf": 0.02, "Hg": 0.41, "Al": 0.01}, "threshold_shift_V": 0.946, "largest_force_left_eV_per_angstrom": 0.078, "dopants": {"Al": {"effective_coordination_number": 3.83, "oxygen_bond_angstrom": 1.784, "share_of_its_oxygens_on_Si": 0.21, "share_of_its_oxygens_on_Hf": 0.79}, "Hg": {"effective_coordination_number": 2.17, "oxygen_bond_angstrom": 2.059, "share_of_its_oxygens_on_Si": 0.88, "share_of_its_oxygens_on_Hf": 0.12}}, "Si_O_Si_bridges": 38, "oxygens_on_one_Si": 21, "O_O_bonds": 0}, "structure_from_the_learned_potentials": {"cell_angstrom": [10.5, 10.5, 29.0], "elements": "O O O O O O Si O Si Si Si O O O O O Si Si Si O O O O O O Si Si Si O O O Si O O O O Si O O O O Si O O O O Si Si O O Si Si O O Si O O O O O Si Si Si Si O O O Si O O O Si O O Hf O O Hf O Hf O O O Hf O Hf O O O O Hf O Hf Hf Hf Hf O O O O O O Hf O O O Hf O Hf O O O O Hf O O Hf Hf O O O Hf O O Hf O Hf O O O Hf Hf O O O Hf Hf O O O O Hf O O O O Hg O O Al Hg Hg O Al O O Al Al O Hg O O", "tags": "101110011011010001010010011000100001011110010000100011110011111001010101211122122221221112212111211211222111121122221212211221122111221221112221111111111111111111", "positions_angstrom": [[8.075, 2.678, 9.936], [5.072, 6.774, 6.612], [5.883, 8.847, 10.675], [10.312, 2.697, 11.314], [1.3, 0.704, 12.288], [7.881, 7.636, 6.275], [1.552, 8.604, 6.618], [4.155, 7.29, 9.865], [3.107, 6.037, 9.746], [4.148, 9.952, 6.45], [0.236, 1.893, 12.673], [0.386, 1.755, 16.364], [2.979, 3.093, 6.52], [4.358, 9.894, 12.884], [3.766, 5.393, 8.342], [9.77, 1.144, 8.707], [4.413, 2.364, 6.751], [6.842, 10.033, 11.139], [8.202, 1.289, 9.111], [3.258, 5.008, 11.014], [1.189, 4.68, 8.101], [5.832, 3.13, 6.443], [7.773, 9.973, 15.355], [2.469, 7.542, 7.482], [9.342, 5.638, 5.554], [0.205, 6.372, 15.42], [4.436, 0.762, 11.944], [9.357, 4.074, 6.001], [6.7, 7.83, 8.467], [0.802, 9.751, 7.481], [1.488, 6.442, 9.784], [0.252, 5.694, 8.962], [4.373, 0.968, 5.903], [9.897, 6.681, 7.962], [2.63, 5.498, 6.019], [8.171, 4.211, 11.962], [3.447, 0.871, 8.904], [9.777, 4.889, 9.964], [0.737, 9.843, 10.109], [7.618, 9.459, 12.412], [4.131, 7.112, 13.543], [7.42, 2.819, 6.723], [1.883, 1.278, 8.721], [9.43, 1.151, 13.321], [0.444, 3.66, 5.913], [4.423, 2.023, 8.339], [1.805, 4.212, 6.645], [0.62, 0.262, 8.72], [0.781, 3.009, 13.69], [3.784, 10.035, 8.043], [9.432, 7.019, 6.422], [6.34, 7.835, 6.889], [6.014, 0.852, 11.538], [6.539, 6.177, 10.399], [5.796, 7.488, 9.824], [9.512, 6.976, 14.463], [8.34, 2.939, 5.315], [7.462, 1.465, 7.656], [9.406, 10.435, 18.109], [3.664, 0.623, 10.503], [5.026, 6.028, 14.487], [3.416, 8.636, 13.281], [4.938, 8.622, 18.741], [3.541, 6.37, 7.067], [8.438, 3.956, 7.399], [7.794, 10.467, 9.904], [2.795, 9.296, 5.745], [9.103, 3.627, 10.758], [5.598, 9.187, 6.325], [10.372, 9.031, 12.579], [0.24, 7.899, 5.878], [1.064, 9.672, 11.705], [7.804, 3.272, 21.667], [4.913, 4.533, 13.74], [2.052, 6.667, 19.69], [8.412, 7.438, 17.774], [7.803, 10.273, 21.668], [3.965, 1.518, 22.164], [4.339, 10.309, 18.682], [1.3, 6.767, 23.259], [7.848, 1.52, 23.624], [10.332, 6.769, 21.865], [10.331, 3.269, 21.867], [7.751, 3.253, 19.59], [2.595, 5.018, 23.635], [1.3, 3.267, 23.26], [8.888, 8.544, 19.958], [1.582, 3.784, 17.728], [8.974, 1.521, 20.109], [7.847, 5.02, 23.622], [6.555, 3.267, 23.254], [4.617, 8.517, 17.119], [9.217, 5.018, 22.152], [10.388, 4.732, 18.387], [2.734, 8.175, 16.559], [7.771, 0.013, 19.443], [0.154, 1.518, 23.68], [8.825, 5.102, 19.93], [1.262, 1.437, 19.121], [5.408, 1.517, 23.685], [6.431, 1.705, 19.875], [0.256, 6.662, 18.689], [1.301, 10.267, 23.26], [0.153, 5.019, 23.681], [2.554, 6.771, 21.678], [3.694, 5.041, 19.914], [8.943, 9.83, 13.711], [6.584, 4.67, 18.698], [2.545, 3.216, 19.472], [10.33, 10.268, 21.869], [4.311, 3.081, 18.218], [3.142, 3.013, 15.338], [5.078, 10.268, 21.872], [6.554, 6.767, 23.253], [2.595, 1.521, 23.636], [5.407, 8.517, 23.685], [1.287, 3.315, 15.634], [9.218, 1.518, 22.152], [1.174, 4.765, 19.975], [2.552, 3.272, 21.677], [7.805, 6.772, 21.667], [4.689, 5.166, 18.041], [1.769, 9.496, 17.678], [2.595, 8.52, 23.634], [3.967, 8.518, 22.162], [1.141, 8.645, 19.884], [7.48, 6.918, 19.488], [5.407, 5.018, 23.685], [7.847, 8.519, 23.622], [6.418, 8.941, 19.449], [2.453, 10.279, 19.535], [10.331, 8.576, 18.289], [0.153, 8.517, 23.682], [5.078, 3.268, 21.872], [5.551, 6.918, 18.78], [6.554, 10.267, 23.254], [9.218, 8.518, 22.152], [1.442, 5.631, 14.619], [3.648, 1.564, 20.1], [3.72, 8.347, 19.914], [5.079, 6.767, 21.87], [3.965, 5.017, 22.164], [2.552, 10.274, 21.678], [10.242, 5.079, 16.322], [4.074, 2.068, 12.777], [6.578, 0.765, 17.687], [7.389, 7.251, 16.04], [2.916, 6.532, 17.877], [2.32, 8.643, 12.06], [4.524, 2.728, 14.331], [8.821, 5.644, 13.141], [2.181, 5.288, 12.72], [0.616, 7.66, 16.327], [6.678, 0.668, 15.954], [4.665, 5.767, 16.041], [5.79, 1.829, 15.111], [10.322, 1.505, 17.993], [5.072, 1.467, 18.748], [9.253, 3.022, 18.196], [5.685, 4.995, 11.792], [6.554, 6.577, 14.331], [2.746, 8.859, 14.728]]}, "structure_after_r2SCAN": {"cell_angstrom": [10.5, 10.5, 29.0], "elements": "O O O O O O Si O Si Si Si O O O O O Si Si Si O O O O O O Si Si Si O O O Si O O O O Si O O O O Si O O O O Si Si O O Si Si O O Si O O O O O Si Si Si Si O O O Si O O O Si O O Hf O O Hf O Hf O O O Hf O Hf O O O O Hf O Hf Hf Hf Hf O O O O O O Hf O O O Hf O Hf O O O O Hf O O Hf Hf O O O Hf O O Hf O Hf O O O Hf Hf O O O Hf Hf O O O O Hf O O O O Hg O O Al Hg Hg O Al O O Al Al O Hg O O", "tags": "101110011011010001010010011000100001011110010000100011110011111001010101211122122221221112212111211211222111121122221212211221122111221221112221111111111111111111", "positions_angstrom": [[8.051, 2.688, 9.936], [5.072, 6.774, 6.612], [5.959, 8.806, 10.753], [10.243, 2.679, 11.294], [1.4, 0.86, 12.219], [7.881, 7.636, 6.275], [1.552, 8.604, 6.618], [4.179, 7.331, 9.823], [3.113, 6.09, 9.722], [4.148, 9.952, 6.45], [0.293, 1.994, 12.668], [0.281, 2.35, 16.298], [2.979, 3.093, 6.52], [4.44, 10.111, 12.861], [3.766, 5.393, 8.342], [9.77, 1.144, 8.707], [4.413, 2.364, 6.751], [6.893, 10.05, 11.134], [8.202, 1.289, 9.111], [3.251, 5.106, 11.024], [1.189, 4.68, 8.101], [5.832, 3.13, 6.443], [7.743, 10.222, 15.293], [2.469, 7.542, 7.482], [9.342, 5.638, 5.554], [0.051, 6.923, 15.196], [4.528, 0.93, 11.876], [9.357, 4.074, 6.001], [6.7, 7.83, 8.467], [0.802, 9.751, 7.481], [1.485, 6.468, 9.768], [0.252, 5.694, 8.962], [4.373, 0.968, 5.903], [9.897, 6.681, 7.962], [2.63, 5.498, 6.019], [8.183, 4.303, 11.971], [3.447, 0.871, 8.904], [9.781, 4.902, 9.974], [0.728, 9.878, 10.093], [7.731, 9.571, 12.406], [4.184, 7.338, 13.346], [7.42, 2.819, 6.723], [1.883, 1.278, 8.721], [9.607, 1.184, 13.434], [0.444, 3.66, 5.913], [4.423, 2.023, 8.339], [1.805, 4.212, 6.645], [0.62, 0.262, 8.72], [0.819, 3.237, 13.555], [3.784, 10.035, 8.043], [9.432, 7.019, 6.422], [6.34, 7.835, 6.889], [6.096, 0.916, 11.45], [6.546, 6.149, 10.353], [5.823, 7.494, 9.828], [9.35, 7.461, 14.186], [8.34, 2.939, 5.315], [7.462, 1.465, 7.656], [9.279, 11.112, 17.936], [3.708, 0.673, 10.488], [5.013, 6.288, 14.338], [3.484, 8.839, 13.114], [4.82, 9.322, 18.535], [3.541, 6.37, 7.067], [8.438, 3.956, 7.399], [7.808, 10.438, 9.858], [2.795, 9.296, 5.745], [9.074, 3.651, 10.76], [5.598, 9.187, 6.325], [10.505, 9.168, 12.566], [0.24, 7.899, 5.878], [1.144, 9.825, 11.661], [7.676, 3.999, 21.452], [4.858, 4.753, 13.708], [1.93, 7.372, 19.488], [8.28, 8.106, 17.593], [7.676, 11.0, 21.452], [3.838, 2.245, 21.949], [4.211, 11.004, 18.472], [1.172, 7.494, 23.044], [7.72, 2.247, 23.409], [10.204, 7.496, 21.65], [10.203, 3.996, 21.652], [7.639, 3.974, 19.383], [2.467, 5.745, 23.42], [1.172, 3.994, 23.045], [8.765, 9.24, 19.752], [1.486, 4.493, 17.491], [8.878, 2.232, 19.871], [7.719, 5.747, 23.407], [6.427, 3.994, 23.039], [4.49, 9.215, 16.909], [9.09, 5.745, 21.937], [10.27, 5.436, 18.169], [2.614, 8.795, 16.395], [7.646, 0.69, 19.24], [0.026, 2.245, 23.465], [8.736, 5.816, 19.732], [1.135, 2.157, 18.974], [5.28, 2.244, 23.47], [6.326, 2.434, 19.625], [0.18, 7.369, 18.443], [1.173, 10.994, 23.045], [0.026, 5.746, 23.466], [2.426, 7.498, 21.463], [3.577, 5.752, 19.726], [9.049, 9.847, 13.74], [6.5, 5.438, 18.529], [2.423, 3.917, 19.257], [10.202, 10.994, 21.654], [4.224, 3.775, 18.029], [3.096, 3.244, 15.22], [4.95, 10.995, 21.657], [6.426, 7.494, 23.038], [2.467, 2.248, 23.421], [5.279, 9.244, 23.47], [1.279, 3.753, 15.47], [9.09, 2.245, 21.937], [1.07, 5.468, 19.754], [2.425, 3.999, 21.462], [7.677, 7.498, 21.452], [4.593, 5.848, 17.889], [1.616, 10.152, 17.463], [2.467, 9.247, 23.419], [3.839, 9.244, 21.947], [1.005, 9.359, 19.692], [7.34, 7.61, 19.289], [5.28, 5.744, 23.47], [7.719, 9.246, 23.406], [6.284, 9.623, 19.286], [2.317, 10.977, 19.313], [10.195, 9.265, 18.093], [0.025, 9.243, 23.467], [4.951, 3.994, 21.657], [5.411, 7.632, 18.571], [6.427, 10.993, 23.039], [9.09, 9.244, 21.936], [1.222, 5.996, 14.457], [3.54, 2.267, 19.886], [3.584, 9.056, 19.694], [4.951, 7.494, 21.655], [3.838, 5.744, 21.948], [2.425, 11.001, 21.463], [9.957, 5.774, 16.174], [4.184, 2.304, 12.617], [6.517, 1.295, 17.523], [7.314, 7.628, 15.884], [2.808, 7.202, 17.671], [2.441, 8.826, 11.872], [4.485, 2.967, 14.214], [8.691, 5.952, 12.963], [2.086, 5.57, 12.623], [0.477, 8.282, 15.994], [6.667, 0.97, 15.817], [4.565, 6.233, 15.88], [5.785, 2.101, 14.941], [10.146, 2.198, 17.916], [4.955, 2.147, 18.539], [9.121, 3.74, 17.995], [5.643, 4.964, 11.72], [6.572, 6.736, 14.224], [2.708, 9.091, 14.493]]}, "run_times": ["melt and quench of 2 cells with the learned potential PET-MAD, 64 runs (162 atoms): 2,296 to 6,358 s each on 4 vCPUs (AMD EPYC, Intel Xeon).", "r²SCAN relaxation, 126 runs (162 atoms): 115 to 1,462 s each on 16 vCPUs (AMD EPYC, Intel Xeon).", "HSE06 single point, 4 runs (162 atoms): 617 to 666 s each on 16 vCPUs (AMD EPYC)."]}